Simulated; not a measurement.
{"formula": "Ba6Al4(B6O13)(B6O14)(BO3)2", "space_group": "P-1", "property": "relaxed structure and ground state", "method": {"name": "PBE+D3", "program": "dft", "in_general": "The crystal is relaxed with density functional theory in a plane-wave PAW code, using PBE+D3, with spin. That is PBE, a GGA functional, with the D3(BJ) correction for dispersion forces. DFT starts from a learned potential's guess (PET-MAD or PET-OMat) where that lies near the starting structure, and from the starting structure too where the guess goes far. A few collinear magnetic orders are tried wherever a moment survives, and the relaxation keeps the starting symmetry unless such an order lowers it. All this is at 0 K, for perfectly ordered crystals, without zero-point energy, spin–orbit coupling or a Hubbard U."}, "structure": {"cell": {"a": 7.048, "b": 13.924, "c": 14.773, "alpha": 86.55, "beta": 89.07, "gamma": 83.53}, "sites": [["Ba", "2i", 0.0439, 0.1456, 0.2432], ["Ba", "2i", 0.0505, 0.6397, 0.2425], ["Ba", "2i", 0.2092, 0.9049, 0.4539], ["Ba", "2i", 0.2165, 0.4087, 0.453], ["Ba", "2i", 0.4235, 0.8874, 0.175], ["Ba", "2i", 0.435, 0.3915, 0.171], ["Al", "2i", 0.0507, 0.5928, 0.966], ["Al", "2i", 0.0633, 0.1768, 0.9575], ["Al", "2i", 0.2816, 0.6418, 0.6273], ["Al", "2i", 0.2887, 0.1404, 0.628], ["B", "2i", -0.0016, 0.6092, 0.7703], ["B", "2i", 0.0105, 0.1138, 0.7734], ["B", "2i", 0.1557, 0.6717, 0.4453], ["B", "2i", 0.1598, 0.17, 0.4468], ["B", "2i", 0.2305, 0.3661, 0.9331], ["B", "2i", 0.2515, 0.8636, 0.9242], ["B", "2i", 0.4148, 0.4452, 0.6479], ["B", "2i", 0.4214, 0.1171, 0.0344], ["B", "2i", 0.425, 0.6266, 0.0344], ["B", "2i", 0.4272, 0.9439, 0.6478], ["B", "2i", 0.4275, 0.7247, 0.3388], ["B", "2i", 0.4284, 0.2277, 0.3386], ["B", "2i", 0.4757, 0.3729, 0.8035], ["B", "2i", 0.4982, 0.1264, 0.1994], ["O", "2i", 0.049, 0.3652, 0.1411], ["O", "2i", 0.0485, 0.8476, 0.1427], ["O", "2i", 0.0663, 0.8591, 0.9459], ["O", "2i", 0.0682, 0.5941, 0.4255], ["O", "2i", 0.0773, 0.0922, 0.423], ["O", "2i", 0.0791, 0.3022, 0.9635], ["O", "2i", 0.0925, 0.9502, 0.2631], ["O", "2i", 0.1068, 0.4507, 0.2715], ["O", "2i", 0.1176, 0.4605, 0.9503], ["O", "2i", 0.1447, 0.6556, 0.7275], ["O", "2i", 0.1662, 0.1522, 0.7321], ["O", "2i", 0.1653, 0.1978, 0.5352], ["O", "2i", 0.1738, 0.7028, 0.5318], ["O", "2i", 0.225, 0.7294, 0.3728], ["O", "2i", 0.232, 0.2314, 0.3785], ["O", "2i", 0.2882, 0.6265, 0.9708], ["O", "2i", 0.2981, 0.1157, 0.9651], ["O", "2i", 0.2916, 0.3507, 0.8406], ["O", "2i", 0.3075, 0.8601, 0.835], ["O", "2i", 0.3418, 0.5216, 0.592], ["O", "2i", 0.3498, 0.02, 0.5933], ["O", "2i", 0.3734, 0.1027, 0.1242], ["O", "2i", 0.3939, 0.5991, 0.1248], ["O", "2i", 0.3883, 0.8722, 0.9902], ["O", "2i", 0.3981, 0.3489, 0.9945], ["O", "2i", 0.4071, 0.2111, 0.2402], ["O", "2i", 0.419, 0.708, 0.2408], ["O", "2i", 0.4438, 0.8527, 0.6157], ["O", "2i", 0.4513, 0.3557, 0.6121], ["O", "2i", 0.449, 0.459, 0.7377], ["O", "2i", 0.4867, 0.9585, 0.7347], ["O", "2i", 0.492, 0.818, 0.3522], ["O", "2i", 0.5023, 0.6798, 0.6521]], "relaxed_in": "PBE+D3", "starting_structure": "a measured one from the Crystallography Open Database", "before_relaxation": {"space_group": "P-1", "cell": {"a": 7.007, "b": 13.88, "c": 14.702, "alpha": 86.48, "beta": 88.99, "gamma": 83.46}, "sites": [["Ba", "2i", 0.0414, 0.1458, 0.2423], ["Ba", "2i", 0.0496, 0.6409, 0.242], ["Ba", "2i", 0.2122, 0.9055, 0.4539], ["Ba", "2i", 0.2159, 0.408, 0.4531], ["Ba", "2i", 0.428, 0.8879, 0.175], ["Ba", "2i", 0.4365, 0.3904, 0.172], ["Al", "2i", 0.0504, 0.5927, 0.965], ["Al", "2i", 0.0606, 0.1786, 0.9574], ["Al", "2i", 0.2824, 0.6418, 0.6267], ["Al", "2i", 0.2862, 0.1408, 0.6279], ["B", "2i", 0.0008, 0.6096, 0.7693], ["B", "2i", 0.009, 0.1146, 0.7731], ["B", "2i", 0.1579, 0.671, 0.4459], ["B", "2i", 0.1603, 0.1692, 0.4467], ["B", "2i", 0.2328, 0.3674, 0.932], ["B", "2i", 0.2532, 0.8631, 0.9257], ["B", "2i", 0.4165, 0.4451, 0.6478], ["B", "2i", 0.4184, 0.1189, 0.0344], ["B", "2i", 0.4239, 0.6253, 0.0346], ["B", "2i", 0.4251, 0.9444, 0.6487], ["B", "2i", 0.4297, 0.7249, 0.3384], ["B", "2i", 0.431, 0.2268, 0.3397], ["B", "2i", 0.4791, 0.3731, 0.8033], ["B", "2i", 0.4978, 0.1275, 0.1992], ["O", "2i", 0.0455, 0.3628, 0.1416], ["O", "2i", 0.0495, 0.8474, 0.1429], ["O", "2i", 0.0704, 0.8541, 0.9475], ["O", "2i", 0.0718, 0.5944, 0.4251], ["O", "2i", 0.0781, 0.0927, 0.4229], ["O", "2i", 0.0804, 0.3062, 0.963], ["O", "2i", 0.0959, 0.9496, 0.2626], ["O", "2i", 0.1057, 0.45, 0.2699], ["O", "2i", 0.1167, 0.4602, 0.9514], ["O", "2i", 0.1481, 0.6542, 0.7271], ["O", "2i", 0.1618, 0.1524, 0.731], ["O", "2i", 0.1637, 0.197, 0.5353], ["O", "2i", 0.1713, 0.7014, 0.5326], ["O", "2i", 0.2299, 0.7291, 0.3744], ["O", "2i", 0.2335, 0.2306, 0.3796], ["O", "2i", 0.2888, 0.6241, 0.9712], ["O", "2i", 0.2939, 0.117, 0.9666], ["O", "2i", 0.2939, 0.3541, 0.84], ["O", "2i", 0.3095, 0.8564, 0.8363], ["O", "2i", 0.3438, 0.5227, 0.5926], ["O", "2i", 0.3489, 0.0215, 0.5949], ["O", "2i", 0.373, 0.1035, 0.1245], ["O", "2i", 0.3898, 0.5997, 0.1251], ["O", "2i", 0.3916, 0.869, 0.9908], ["O", "2i", 0.3989, 0.3515, 0.9935], ["O", "2i", 0.407, 0.2103, 0.2415], ["O", "2i", 0.4196, 0.7079, 0.2417], ["O", "2i", 0.4431, 0.8547, 0.616], ["O", "2i", 0.448, 0.356, 0.6131], ["O", "2i", 0.4587, 0.4586, 0.7366], ["O", "2i", 0.4843, 0.9577, 0.7363], ["O", "2i", 0.4966, 0.8169, 0.3523], ["O", "2i", 0.4998, 0.6813, 0.6508]]}}, "values": {"volume_Å3_per_atom": 12.61, "density_g_per_cm3": 3.72, "formation_energy_eV_per_atom": -2.783, "band_gap_eV": 4.66, "least_direct_gap_eV": 4.66, "magnetic_order": "none"}, "measured": ["The calculation began from the structure of COD 1560698 (Chen et al., Journal of Solid State Chemistry, 2016, doi:10.1016/j.jssc.2016.10.014)."], "notes_on_the_results": {"notes": ["Relaxed Ba₆Al₄(B₆O₁₃)(B₆O₁₄)(BO₃)₂: space group P-1, 114 atoms in the primitive cell, 12.61 Å³ per atom, 3.72 g/cm³", "Neighbours: Ba1 has 9 O at 2.70 to 3.33 Å [1 more O at 3.47 Å]. Ba2 has 9 O at 2.63 to 3.22 Å [1 more O at 3.52 Å]. Ba3 and Ba4 have 10 O at 2.67 to 3.44 Å [more O from 3.93 Å]. Ba5 has 9 O at 2.63 to 3.20 Å [1 more O at 3.70 Å]. Ba6 has 9 O (8 at 2.68 to 2.91 and 1 at 3.32 Å) [1 more O at 3.77 Å]. Al1 has 5 O at 1.78 to 1.98 Å. Al2, Al3 and Al4 have 4 O at 1.74 to 1.79 Å [AlO₄ tetrahedron, angles 103 to 117°]. B1, B2, B3, B4, B6, B7, B8, B9 and B10 have 3 O at 1.35 to 1.42 Å. B5, B11, B12, B13 and B14 have 4 O at 1.44 to 1.51 Å. O1, O2, O20 and O21 have 1 B at 1.36 to 1.42 Å, 1 Al at 1.76 to 1.79 Å (B–O–Al 124 to 136°) and 2 Ba (1 at 2.81 to 2.94 and 1 at 3.17 to 3.44 Å). O3, O13, O16 and O17 have 1 B at 1.35 to 1.39 Å, 1 Al at 1.74 to 1.79 Å (B–O–Al 127 to 137°) and 1 Ba at 2.83 to 3.01 Å. O4, O5, O7 and O8 have 1 B at 1.35 to 1.36 Å and 3 Ba at 2.63 to 2.96 Å. O6 has 1 B at 1.51 Å, 2 Al at 1.77 and 1.98 Å and 1 Ba at 3.22 Å. O9 has 1 B at 1.49 Å and 2 Al at 1.88 Å. O10, O11 and O12 have 1 B at 1.39 to 1.40 Å, 1 Al at 1.74 to 1.76 Å (B–O–Al 130 to 136°) and 2 Ba at 2.98 to 3.32 Å. O14, O15, O22, O23, O26 and O27 have 2 B at 1.37 to 1.51 Å (120 to 129° apart) and 2 Ba at 2.63 to 3.03 Å. O18, O19, O24, O25, O28, O29, O30 and O31 have 2 B at 1.37 to 1.49 Å (117 to 125° apart) and 1 Ba at 2.71 to 2.94 Å. O32 and O33 have 1 B at 1.44 to 1.45 Å, 1 Al at 1.75 Å (B–O–Al 135 to 136°) and 2 Ba at 2.70 to 2.77 Å. The shortest Al–Al distance is 2.88 Å, Ba–B 3.14 Å and Ba–Al 3.55 Å.", "Formation energy: −2.783 eV per atom, from bcc Ba (space group Im-3m), fcc Al (space group Fm-3m), α-rhombohedral B (space group R-3m) and O₂ molecules.", "Magnetism: no moments survive from a start with parallel spins.", "Band gap (PBE+D3): 4.66 eV, direct, at Γ."]}, "run_times": {"this_calculation": ["The learned potential PET-MAD, first guess at the structure, which DFT may not use (114 atoms): 1.8 min on 4 vCPUs (AMD EPYC).", "PBE+D3 single point, 2 runs (114 atoms): 33 s (8 k-points, spin-polarised) and 54 s (36 k-points) on 16 vCPUs (AMD EPYC).", "PBE+D3 relaxation (114 atoms, 8 k-points, 8 steps): 39 s on 16 vCPUs (AMD EPYC).", "PBE+D3 single point with band energies, 2 runs (114 atoms, 8 k-points): 25 s (bands at 7 k-points) and 94 s (bands at 42 k-points) on 16 vCPUs (AMD EPYC).", "s-dftd3, D3 dispersion energies at several volumes (114 atoms): 1 s on 4 vCPUs (AMD EPYC).", "Together these used 73 vCPU-minutes."]}}